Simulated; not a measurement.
{"formula": "Hf2ZrCo4Si4", "space_group": "Immm", "property": "magnetic moments under pressure", "method": {"name": "r²SCAN, from cells of slightly less and more volume with the shape and atoms relaxed, at 0 K", "program": "dft", "known_error": "In our tests of r²SCAN on three strongly magnetic metals, the net moment's fall with pressure was within 12% of the measured one in two of them, but three times too small in YFe₂, and in 29 crystals whose d ln m/d ln V was 1 or more, another meta-GGA found no magnetic order in half, and typically differed by a factor of two in the rest."}, "notes": ["The values leave out spin–orbit coupling.", "The remaining notes are on the crystal's structure and ground state.", "r²SCAN puts the magnetic metals Cr, Fe and Co too low in energy beside many of their compounds, so one that has been made can seem unstable, most of all where that element is among its competing phases.", "r²SCAN can give a metal moments that are too large, or that the real one lacks, and can choose the wrong order."], "values": {"log_moment_slope_with_log_volume": 4.07, "hydrostatic_bulk_modulus_GPa": 185}, "structure": {"cell": {"a": 3.777, "b": 6.399, "c": 12.583}, "sites": [["Hf", "4i", 0, 0, 0.3718], ["Zr", "2b", 0, 0.5, 0.5], ["Co", "8l", 0, 0.1983, 0.1763], ["Si", "4g", 0, 0.3058, 0], ["Si", "4j", 0.5, 0, 0.2171]], "relaxed_in": "r²SCAN", "starting_structure": "a calculated one from the Open Quantum Materials Database"}, "ground_state": {"method": "r²SCAN", "program": "dft", "energy_above_hull_meV_per_atom": 16, "magnetic_order": "ferromagnetic"}, "notes_on_the_results": {"notes": ["With 2% less and more volume (steps of 0.02 in ln V), and the shape and atoms relaxed, in the same magnetic order, the pressure changes by +3.87 and −3.54 GPa, which is a bulk modulus of 185 GPa. Each 1% of volume changes a by 0.36%, b by 0.31% and c by 0.33%.", "The integral of the spin density's size, which is 0.28 μB per atom, changes by −8.07% when squeezed and by +8.20% when stretched, so d ln m/d ln V is 4.07. The net moment changes by −0.114 and +0.116 μB per formula unit."]}, "run_times": {"this_property": ["r²SCAN relaxation in a fixed cell, 6 runs (11 atoms, 648 k-points, spin-polarised): from 24 s to 99 s (both of those: 2 steps) on 16 vCPUs, summing to 4.5 min."]}}